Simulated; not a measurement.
{"formula": "Ba2PaPuO6", "space_group": "P2_1/c", "property": "Bader charges", "method": {"name": "r²SCAN+U (U = 1 eV on Pu), with Bader's analysis of the density", "program": "our DFT code", "known_error": "In our tests on over 100 crystals, our DFT code's and VASP's mean charges of an element differed by 0.01 e in the median, and by about 0.3 e at most, in perchlorates, where our DFT code's match a calculation with all the electrons."}, "notes": ["A Bader charge is not an oxidation state: in a salt it's usually smaller, and in an alloy it also counts how the atoms share the space.", "Our own script averages the atoms' charges, and gives any maximum of the density on a bond between two like atoms of a non-metal or metalloid to those atoms.", "The values leave out spin–orbit coupling.", "The remaining notes are on the crystal's structure and ground state.", "Few compounds of Pa have been made, so a missing competing phase is likelier than usual.", "With spin–orbit coupling a gap in r²SCAN+U is usually too narrow, so it needn't be nearer the real one than the gap without.", "r²SCAN+U can choose the wrong magnetic order, or give one to a crystal that really has none."], "caution": "The crystal's structure or ground state is in some doubt; see the notes after the results.", "structure": {"cell": {"a": 6.269, "b": 6.268, "c": 10.858, "beta": 125.21}, "sites": [["Ba", "4e", 0.2414, 0.0254, 0.7506], ["Pa", "2a", 0, 0, 0], ["Pu", "2d", 0.5, 0, 0.5], ["O", "4e", 0.1629, 0.229, 0.4511], ["O", "4e", 0.2261, 0.7123, 0.4564], ["O", "4e", 0.3235, 0.0235, 0.2381]], "relaxed_in": "r²SCAN+U (U = 1 eV on Pu)", "starting_structure": "a guess, made by putting other elements into another crystal's structure, and relaxing or resizing it with learned potentials"}, "values": {"mean_charges_e": {"Ba": 1.57, "Pa": 2.88, "Pu": 2.09, "O": -1.35}, "mean_basin_volumes_Å3": {"Ba": 24.3, "Pa": 15.6, "Pu": 18.1, "O": 15.3}}, "ground_state": {"method": "r²SCAN+U", "program": "our DFT code", "energy_above_hull_meV_per_atom": 0, "magnetic_order": "antiferromagnetic", "kind_of_order_is_decided_in_this_method": false}, "notes_on_the_results": {"notes": ["The remaining notes are on the crystal's structure and ground state.", "The ground state's moments on plutonium are the spins alone, without the orbital moments that spin–orbit coupling brings. The real moments on plutonium, and their order, may be quite different, or they may vanish.", "The magnetic order is undecided, since the lowest states are too close to rank with confidence."]}, "run_times": {"this_property": ["Our DFT code, r²SCAN+U single point with Bader charges (20 atoms, 120 k-points, spin-polarised): 63 s on 16 vCPUs (AMD EPYC)."]}}